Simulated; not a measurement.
{"material": "amorphous SiO₂/largely crystalline HfO₂ with an oxide layer of 50% Ge and 50% Li, at 3.6×10¹⁴ cations/cm²", "family": "thinner and thicker dipole layers between amorphous silica and largely crystalline hafnia", "design": {"dopant": "Li", "codopant": "Ge", "share": 50, "cations": 4}, "added_cations_1e14_per_cm2": {"Ge": 1.81, "Li": 1.81}, "method": "Learned potentials made this structure. NEP89 quenched the two films, and PET-MAD relaxed them, and then, with every mass set to 25 u, melted the middle of the stack at 5000 K, held it at 3200 K for 4.5 ps, cooled it to 1400 K in 9 ps and then to 100 K, and relaxed it. r²SCAN at 500 eV (PAW, Γ point, dipole correction) then relaxed it for up to 12 steps, towards 0.12 eV/Å. Atoms tagged 0 stayed where the potentials put them, and those tagged 2 moved as one body. The undoped stacks' and crystalline oxides' values were calculated beforehand in the DFT code, with the same PAW files. A threshold shift is the vacuum step of a blank, which is the same stack with a layer of HfO₂, less this stack's. The blank's layer has as many cations as this one. What HSE06 adds to the blank is taken from a blank with eight. No cell was tested for whether bonds still join the silica to the hafnia.", "check_against_measurements": "At this dose the method failed its check. With La, Al and Y, mean shifts from the blank were 0.165 V off, where predicting no shift gives 0.166, though the three came out in the measured order. From the stack with no layer, which wasn't the check's zero, they were 0.05 V off. The measured values were interpolated or scaled from other doses, and the other elements and quantities are unchecked at this one. No measured shift was compared for Ge. No measured shift was compared for Li.", "limits": "There is no silicon channel, gate metal or fixed charge, and the layer was put at the interface by hand. The potentials have no explicit long-range electrostatics. PET-MAD's energies favour large dipoles more than r²SCAN's do, so it probably exaggerates differences between layers. The slab's free faces can set its gap. The melt's height is fixed by an assumed volume for each oxide, which the added thickness mostly repeats.", "note": "This is one small glass. Its step scatters from glass to glass by 0.6 to 1.2 V, depending on the layer, so only the mean of many is a prediction. A state's shares are as the DFT code divides it among the atoms, and another division would give other shares.", "zero_of_the_shifts": "The blank only adds HfO₂ to HfO₂, which should shift nothing, yet its vacuum step lies 0.21 ± 0.05 V from that of the stack with no layer, for an unknown cause. So the zero of these shifts is unsure by about that much, and those from the blank were mostly more negative than the measured ones.", "threshold_shift_of_all_cells_V": {"mean": -0.476, "standard_error": 0.076, "cells": 126, "mean_from_the_stack_with_no_layer": -0.257}, "r2SCAN": {"vacuum_step_hafnia_less_silica_eV": -1.475, "slab_gap_eV": 4.217, "highest_filled_state_shares": {"O": 0.94, "Si": 0.0, "Hf": 0.04, "Li": 0.01, "Ge": 0.01}, "lowest_empty_state_shares": {"O": 0.43, "Si": 0.0, "Hf": 0.51, "Li": 0.01, "Ge": 0.05}, "threshold_shift_V": 0.252, "largest_force_left_eV_per_angstrom": 0.087, "dopants": {"Ge": {"effective_coordination_number": 4.39, "oxygen_bond_angstrom": 1.807, "share_of_its_oxygens_on_Si": 0.0, "share_of_its_oxygens_on_Hf": 1.0}, "Li": {"effective_coordination_number": 3.01, "oxygen_bond_angstrom": 2.018, "share_of_its_oxygens_on_Si": 0.67, "share_of_its_oxygens_on_Hf": 0.33}}, "Si_O_Si_bridges": 47, "oxygens_on_one_Si": 3, "O_O_bonds": 0}, "structure_from_the_learned_potentials": {"cell_angstrom": [10.5, 10.5, 27.0], "elements": "O O Si O Si O Si O O O O Si O Si O O Si O O O O O O Si O O O O Si O O O Si Si Si O O Si O O Si O Si O O Si Si O O Si O Si Si O Si Si O O O O O O O O O O O Si O O Si Si Hf O O Hf O Hf Hf O O O O O O Hf O Hf O O O O O Hf Hf O Hf Hf O O Hf Hf O O Hf Hf Hf O O Hf O Hf O O O O O O Hf Hf O O O Hf O Hf O O O O O O O O O O O O Hf O O O Hf Hf Li O O O Ge O Li O Ge", "tags": "111000110001001010101111110011110111101001001100010100001011100110110101222222112212222211212222122111211211212111222212121211211121111121121121111111111", "positions_angstrom": [[6.63, 2.536, 10.182], [3.4, 5.964, 9.707], [0.496, 6.595, 11.164], [10.055, 2.446, 8.8], [4.059, 4.326, 5.85], [10.076, 6.903, 7.642], [3.497, 6.541, 11.224], [7.272, 1.212, 12.08], [9.13, 8.247, 5.764], [6.52, 6.773, 7.605], [8.006, 0.011, 5.696], [4.63, 9.146, 10.499], [5.602, 4.932, 5.784], [1.937, 6.441, 5.542], [0.963, 7.106, 9.63], [5.473, 0.71, 6.433], [6.448, 5.7, 11.622], [7.048, 4.171, 7.837], [7.299, 7.075, 11.898], [9.766, 10.467, 7.548], [8.964, 0.458, 10.023], [5.593, 8.091, 9.72], [3.618, 9.797, 9.415], [3.259, 0.879, 9.311], [4.723, 3.852, 9.314], [10.009, 7.859, 11.58], [3.003, 5.303, 5.004], [2.064, 6.485, 7.168], [8.574, 0.459, 11.574], [9.39, 3.276, 13.198], [1.944, 3.78, 9.257], [4.836, 5.844, 11.93], [3.913, 1.186, 6.277], [8.418, 7.984, 11.153], [6.326, 3.87, 9.314], [5.485, 10.249, 11.334], [1.968, 6.316, 11.841], [9.46, 9.825, 6.058], [6.716, 5.255, 10.098], [7.665, 1.368, 7.89], [1.809, 9.397, 5.8], [8.168, 7.886, 9.558], [6.841, 5.403, 6.782], [6.835, 9.361, 7.809], [8.166, 9.408, 11.855], [0.93, 2.587, 9.711], [6.793, 7.977, 8.664], [0.389, 10.054, 5.274], [3.007, 0.001, 5.567], [5.714, 1.526, 11.26], [3.948, 2.685, 5.558], [3.349, 4.543, 8.91], [1.074, 7.456, 8.003], [0.328, 6.162, 5.237], [9.141, 1.09, 8.564], [9.542, 6.713, 6.115], [5.164, 2.216, 12.669], [3.537, 4.511, 7.331], [4.293, 1.604, 10.293], [6.278, 4.045, 15.967], [9.913, 5.454, 11.798], [3.166, 1.264, 7.722], [1.465, 8.93, 7.363], [0.491, 2.896, 11.222], [3.74, 8.136, 11.413], [2.218, 7.992, 5.038], [9.901, 0.806, 12.457], [8.871, 4.783, 12.96], [8.254, 5.712, 6.002], [1.721, 1.175, 9.754], [6.946, 0.243, 6.939], [0.057, 2.302, 12.654], [9.874, 8.86, 21.558], [2.87, 2.363, 19.99], [8.119, 4.767, 21.985], [8.123, 0.953, 20.47], [9.869, 2.365, 19.987], [4.621, 0.953, 20.473], [5.356, 2.462, 14.591], [8.244, 3.765, 17.662], [2.871, 7.611, 19.973], [1.122, 10.005, 21.99], [8.058, 1.221, 18.297], [8.125, 10.009, 21.991], [9.873, 5.084, 20.17], [6.373, 8.862, 21.562], [6.371, 10.338, 20.181], [1.124, 6.199, 20.453], [2.536, 4.183, 17.084], [10.042, 6.621, 16.268], [4.619, 10.009, 21.996], [3.068, 9.493, 16.453], [9.877, 7.611, 19.97], [2.873, 3.616, 21.571], [6.372, 3.62, 21.566], [8.12, 2.323, 21.942], [4.452, 5.053, 16.629], [9.871, 3.618, 21.569], [9.874, 10.338, 20.174], [4.629, 1.106, 18.054], [1.656, 3.544, 15.211], [8.017, 5.338, 16.309], [4.624, 2.321, 21.946], [1.226, 5.366, 14.444], [6.392, 7.88, 17.818], [1.122, 0.952, 20.469], [9.844, 2.264, 17.762], [0.024, 3.434, 16.358], [1.122, 7.563, 21.929], [9.92, 7.693, 17.948], [1.123, 4.761, 21.986], [1.228, 10.264, 16.063], [3.871, 3.768, 14.998], [0.854, 8.567, 14.833], [6.372, 5.085, 20.165], [8.125, 7.569, 21.924], [6.368, 2.364, 19.986], [2.874, 5.082, 20.172], [2.837, 7.865, 17.89], [8.123, 6.202, 20.451], [0.925, 9.071, 17.64], [4.624, 4.766, 21.987], [8.154, 6.434, 18.227], [2.872, 8.86, 21.561], [8.679, 5.443, 14.429], [7.983, 10.413, 16.201], [1.118, 2.318, 21.943], [4.464, 6.415, 18.239], [8.265, 8.896, 17.607], [8.249, 9.719, 14.494], [6.374, 7.614, 19.972], [2.204, 1.601, 16.164], [6.305, 6.488, 16.363], [1.137, 1.49, 18.425], [9.928, 0.674, 16.415], [6.896, 1.64, 15.964], [4.626, 7.568, 21.924], [6.135, 9.43, 16.388], [6.584, 2.641, 17.721], [2.872, 10.336, 20.177], [1.168, 6.638, 18.435], [4.786, 3.625, 17.995], [4.623, 6.2, 20.452], [2.934, 2.431, 17.879], [9.738, 9.084, 13.593], [4.582, 0.824, 15.282], [1.243, 2.252, 13.72], [7.285, 4.626, 12.504], [4.626, 10.279, 16.776], [2.718, 6.78, 16.161], [6.817, 9.883, 13.16], [4.634, 8.94, 18.205], [1.096, 6.836, 15.336]]}, "structure_after_r2SCAN": {"cell_angstrom": [10.5, 10.5, 27.0], "elements": "O O Si O Si O Si O O O O Si O Si O O Si O O O O O O Si O O O O Si O O O Si Si Si O O Si O O Si O Si O O Si Si O O Si O Si Si O Si Si O O O O O O O O O O O Si O O Si Si Hf O O Hf O Hf Hf O O O O O O Hf O Hf O O O O O Hf Hf O Hf Hf O O Hf Hf O O Hf Hf Hf O O Hf O Hf O O O O O O Hf Hf O O O Hf O Hf O O O O O O O O O O O O Hf O O O Hf Hf Li O O O Ge O Li O Ge", "tags": "111000110001001010101111110011110111101001001100010100001011100110110101222222112212222211212222122111211211212111222212121211211121111121121121111111111", "positions_angstrom": [[6.658, 2.466, 10.07], [3.42, 5.994, 9.655], [0.496, 6.611, 11.094], [10.055, 2.446, 8.8], [4.059, 4.326, 5.85], [10.076, 6.903, 7.642], [3.509, 6.55, 11.181], [7.247, 1.247, 12.096], [9.13, 8.247, 5.764], [6.52, 6.773, 7.605], [8.006, 0.011, 5.696], [4.627, 9.158, 10.486], [5.602, 4.932, 5.784], [1.937, 6.441, 5.542], [0.969, 7.166, 9.61], [5.473, 0.71, 6.433], [6.459, 5.677, 11.628], [7.048, 4.171, 7.837], [7.321, 7.041, 11.898], [9.766, 10.467, 7.548], [8.922, 0.441, 10.01], [5.594, 8.098, 9.722], [3.59, 9.77, 9.401], [3.225, 0.848, 9.288], [4.747, 3.885, 9.336], [10.011, 7.853, 11.589], [3.003, 5.303, 5.004], [2.064, 6.485, 7.168], [8.534, 0.472, 11.562], [9.472, 3.36, 13.169], [1.964, 3.774, 9.245], [4.849, 5.844, 11.893], [3.913, 1.186, 6.277], [8.414, 7.991, 11.164], [6.346, 3.849, 9.298], [5.466, 10.302, 11.277], [1.97, 6.302, 11.738], [9.46, 9.825, 6.058], [6.798, 5.178, 10.143], [7.665, 1.368, 7.89], [1.809, 9.397, 5.8], [8.163, 7.881, 9.567], [6.841, 5.403, 6.782], [6.835, 9.361, 7.809], [8.14, 9.415, 11.862], [0.944, 2.585, 9.701], [6.793, 7.977, 8.664], [0.389, 10.054, 5.274], [3.007, 0.001, 5.567], [5.691, 1.562, 11.161], [3.948, 2.685, 5.558], [3.365, 4.545, 8.907], [1.074, 7.456, 8.003], [0.328, 6.162, 5.237], [9.141, 1.09, 8.564], [9.542, 6.713, 6.115], [5.183, 2.517, 12.394], [3.537, 4.511, 7.331], [4.265, 1.613, 10.212], [6.584, 4.651, 15.69], [9.9, 5.422, 11.567], [3.166, 1.264, 7.722], [1.465, 8.93, 7.363], [0.586, 2.915, 11.236], [3.755, 8.141, 11.415], [2.218, 7.992, 5.038], [9.903, 0.852, 12.374], [8.949, 4.855, 12.837], [8.254, 5.712, 6.002], [1.688, 1.147, 9.733], [6.946, 0.243, 6.939], [0.091, 2.309, 12.641], [10.185, 9.514, 21.189], [3.181, 3.017, 19.62], [8.43, 5.421, 21.616], [8.433, 1.607, 20.101], [10.179, 3.019, 19.618], [4.932, 1.607, 20.104], [5.726, 3.022, 14.196], [8.564, 4.357, 17.339], [3.181, 8.265, 19.604], [1.433, 10.659, 21.621], [8.361, 1.832, 17.943], [8.436, 10.663, 21.622], [10.183, 5.738, 19.801], [6.683, 9.516, 21.193], [6.681, 10.992, 19.812], [1.434, 6.853, 20.084], [2.827, 4.747, 16.657], [10.325, 7.224, 15.88], [4.929, 10.662, 21.627], [3.349, 10.117, 16.034], [10.188, 8.265, 19.601], [3.183, 4.27, 21.202], [6.682, 4.274, 21.197], [8.43, 2.977, 21.573], [4.747, 5.65, 16.258], [10.181, 4.271, 21.2], [10.184, 10.992, 19.806], [4.964, 1.722, 17.706], [1.97, 3.975, 14.886], [8.306, 5.92, 16.033], [4.934, 2.975, 21.577], [1.542, 5.822, 14.201], [6.665, 8.484, 17.447], [1.433, 1.606, 20.1], [10.164, 2.843, 17.418], [0.356, 3.975, 15.997], [1.432, 8.217, 21.56], [10.232, 8.331, 17.56], [1.433, 5.415, 21.618], [1.537, 10.906, 15.468], [4.22, 4.306, 14.626], [1.225, 9.045, 14.37], [6.683, 5.738, 19.796], [8.435, 8.223, 21.555], [6.678, 3.018, 19.617], [3.184, 5.735, 19.804], [3.109, 8.504, 17.487], [8.433, 6.856, 20.082], [1.2, 9.654, 17.088], [4.934, 5.42, 21.618], [8.454, 7.05, 17.87], [3.182, 9.514, 21.192], [8.953, 5.764, 14.149], [8.322, 10.994, 15.947], [1.428, 2.972, 21.574], [4.781, 7.047, 17.858], [8.525, 9.52, 17.374], [8.653, 10.026, 14.388], [6.685, 8.268, 19.603], [2.605, 2.166, 15.869], [6.621, 7.113, 15.976], [1.456, 2.146, 18.086], [10.266, 1.24, 16.11], [7.254, 2.235, 15.598], [4.936, 8.222, 21.555], [6.427, 10.032, 16.002], [6.878, 3.248, 17.352], [3.182, 10.99, 19.808], [1.467, 7.279, 18.059], [5.072, 4.253, 17.656], [4.933, 6.854, 20.083], [3.277, 3.045, 17.547], [10.022, 9.289, 13.376], [4.923, 1.444, 14.962], [1.26, 2.174, 13.75], [7.275, 4.614, 12.601], [4.911, 10.887, 16.415], [3.058, 7.353, 15.795], [6.96, 9.982, 13.385], [4.906, 9.571, 17.826], [1.422, 7.357, 14.99]]}, "run_times": ["melt and quench of 2 cells with the learned potential PET-MAD, 64 runs (153 atoms): 1,897 to 5,195 s each on 4 vCPUs (AMD EPYC, Intel Xeon).", "r²SCAN relaxation, 127 runs (153 atoms): 91 to 842 s each on 16 vCPUs (AMD EPYC, Intel Xeon).", "HSE06 single point, 4 runs (153 atoms): 380 to 517 s each on 16 vCPUs (AMD EPYC)."]}